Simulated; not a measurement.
{"property": "capture of carriers at a defect's level", "host": "monoclinic HfO₂", "formula": "HfO2", "space_group": "P2_1/c", "defect": "an interstitial H next to an interstitial H", "symbol": "H_i–H_i", "level": "(+1/0)", "method": "Every value is calculated by DFT, and not measured, in our plane-wave PAW DFT code. Each is under its method's name: the screened hybrid HSE06; DD-r²SCAN, which is r²SCAN with a share of 1/ε∞ = 0.22 of unscreened exact exchange; the middle-range hybrid HISS; or plain r²SCAN, whose gap is too narrow. The cell has 144 sites, on r²SCAN's lattice, with one mean-value k-point and smooth cutoffs centred on 510 eV (HSE06 and HISS) and 540 eV (DD-r²SCAN and r²SCAN). Each charge's start came from a search of many sites, shapes and spins in r²SCAN and HSE06, on an earlier build. HSE06 relaxed those starts. To find two states that a downhill path joins, one charge's structure is then given the other charge and relaxed. Each method relaxed both states at those spins, and followed each along the line through the minima, with closed shells kept unpolarised. Lower electronic states were searched for at both minima's structures, and not at the other points. The points take a looser SCF tolerance than the default, which moved a test's energy by under 0.2 meV. Where the carrier leaves its orbital on the defect, the difference of the two curves is extended as a straight line. Levels have Kumagai and Oba's correction (Phys. Rev. B 89, 195205), and count from that method's own band edges. The ions beyond the cell are added, as a second vibration that a point charge displaces, to the relaxation energies, Huang–Rhys factors, light, barriers and cross-sections. Cross-sections follow Alkauskas, Yan and Van de Walle (Phys. Rev. B 90, 075202), on each method's anharmonic curves. All take HSE06's electron–phonon coupling with the bands within 26 meV of the edge, uncorrected for the cell's charge, and a point charge's Sommerfeld factor at HSE06's harmonic mean mass. That analysis is by our own code. There is no spin–orbit coupling, dispersion term, vibrational entropy or narrowing of the gap by vibrations.", "lab_check": {"result": "This kind missed most of the marks that were set before it was compared with measurements. Only its levels passed. The figures are HSE06's, mostly for Si, Ge and GaN, and no gate oxide or silicon nitride was checked.", "levels": "Passed in HSE06 and DD-r²SCAN, and missed in the other two. 55 of 57 were found, and missed by 0.13 eV on average (10% of the gap), and by up to 0.67. DD-r²SCAN's missed by 0.13, HISS's by 0.18 and r²SCAN's by 0.28. Differences within a host missed by 0.14 eV, which is 90% of their mean size, though those over 0.2 eV had the right sign in 93% of pairs. The only three in oxides (Ga₂O₃ and ZnO) were all about 0.4 eV too shallow (34 to 71% of their depth). HSE06's gaps of GaN and AlN are 8% too narrow, and the other hybrids' 5 to 16% too wide. Oxides' gaps may be further off.", "relaxation_energies": "Missed. 20 were too large by 0.17 eV on average (53% of the measured mean), as an offset and not a factor, and the other hybrids' were larger still. In GaN about 0.07 eV of that comes from how the measured ones are defined. Changes within a host were good to 28%, and those over 0.1 eV had the right sign in 96% of pairs. Ten phonon energies were 37% too low, largely as they leave out the ions beyond the cell.", "light": "Missed. All 16 energies were too low, by 0.45 eV on average (17%; DD-r²SCAN's missed by 12% and HISS's by 11%) and by up to 1.3 in ZnO, though changes over 0.2 eV within a host all had the right sign. Ten widths in GaN were within 11% on average, but their order was unreliable.", "cross_sections": "Missed badly. 30 of 44 got a value. The 16 that release under three times their relaxation energy were off by a median factor of 10, and by up to 10⁵. The other 14 were off by a median factor of about 6,000, and by up to 10¹⁰ or more, nearly all too low, as were all 7 at attractive centres.", "barriers": "Missed. The cross-sections' own had a value for only 11, which missed by 0.02 eV on average, or as much as their size. Of the 16 classical barriers on the curves, 8 were under 0.1 eV, and the rest were 0.12 to 2.3 eV. So a high barrier or a small cross-section here doesn't show that the real capture is slow."}, "known_error": "A random sample, of 69 levels of 25 defects, was repeated in HSE06 in a cell about twice as large, at one k-point. In gaps over 2 eV the levels moved by 0.3% of the gap on average, the relaxation energies by 1.5% of their mean and the barriers by 5% of theirs. In narrower gaps those were 1.3%, 7% and 27%, the last mostly in a few cases. Cross-sections typically moved under twofold, but at worst by over 10⁵ (in Ge). By the later, fuller set of those repeats, about one in nine distances between the minima, and one in seven Huang–Rhys factors, moved by 10% or more. Searching 26 crossings in all coordinates changed their barriers by about 20% of their mean, and lowered 5 by over 0.1 eV. In a small cell, VASP's HSE06 repeated 172 sums of the two relaxation energies to 0.3% of their mean in the wider gaps, and to 0.5% in the narrower. In one more it ended in another electronic state, and was 55% higher. A barrier that rests on an extended curve is rough. Searching 61 defects again, with three times the random moves, found a lower state at 7 of their 183 stable charges (4%).", "definitions": "Q is the mass-weighted distance along the straight line from the higher charge's minimum (x = 0) to the lower's (x = 1). A charge's relaxation energy is its energy at the other's structure above its own minimum. Its phonon energy is from the cell's curvature along Q about that minimum, and its Huang–Rhys factor counts the phonons in its relaxation. A barrier on the curves is the least classical energy at which the two states meet, with the carrier at its band's edge. Tunnelling or a crossing off the line can make a real activation energy far lower, and a repulsive centre's field adds to it. Marcus's is (released − λ)²/4λ, for the mean relaxation energy λ, where the two are within twofold. A capture is inverted if it releases more than the final charge's relaxation energy. Light's energies are vertical ones, between the level and that band's edge. They're given where they lie in the gap and both charges keep the carrier on the defect, and don't show that it glows. A width is at half height, for a Gaussian. It takes one vibration along the line for all those in the cell, and so is narrower than they would give wherever soft and stiff ones both take part. A cross-section is for direct capture by many phonons alone, into one final structure, and is the coefficient over √(3kT/m), with the density-of-states mass. It leaves out capture through excited or hydrogen-like states, other vibrations, Auger capture and light, so a real one can be far larger. The carrier is taken to be in its band, though many oxides trap holes by themselves. A host's atom between the sites, with an empty site beside it, has sometimes just swung aside by about 1 Å, with its bonds whole. A small v is a vacancy.", "notes_with_values_in_HSE06_unless_they_name_another_method": ["In this host HSE06 traps a hole with no defect, about 0.11 eV from its band's edge. So a defect binds one only by as much as its level is deeper than that.", "Some of these results are doubtful; see the notes after them."], "band_gap_eV": {"HSE06": 5.72, "DD-r²SCAN": 6.58, "HISS": 6.58, "r²SCAN": 4.59}, "level_above_valence_band_eV": {"HSE06": 1.53, "DD-r²SCAN": 1.92, "HISS": 2.0, "r²SCAN": 0.71}, "distance_between_the_minima_u½Å": {"HSE06": 4.13, "DD-r²SCAN": 4.13, "HISS": 4.16, "r²SCAN": 4.08}, "longest_move_of_an_atom_Å": {"HSE06": 0.82, "DD-r²SCAN": 0.8, "HISS": 0.83, "r²SCAN": 0.78}, "part_of_each_relaxation_energy_from_ions_beyond_the_cell_eV": 0.28, "states": [{"charge": 1, "net_spin_μB": 1, "structure_in_HSE06": "One H lies between the sites, with 1 O at 1.02 Å. One H lies between the sites, with 1 O at 1.04 Å. Those two atoms are 1.74 Å apart.", "relaxation_is_a_rough_one_from_an_extended_curve_in": "HSE06, DD-r²SCAN and r²SCAN", "relaxation_energy_eV": {"HSE06": 2.1, "DD-r²SCAN": 2.19, "HISS": 2.31, "r²SCAN": 1.86}, "phonon_energy_meV": {"HSE06": 91, "DD-r²SCAN": 92, "HISS": 98, "r²SCAN": 85}, "Huang_Rhys_factor": {"HSE06": 23.0, "DD-r²SCAN": 24.0, "HISS": 24.0, "r²SCAN": 22.0}}, {"charge": 0, "net_spin_μB": 0, "structure_in_HSE06": "One H lies between the sites, with 1 H at 0.74 Å, 2 O at 1.87 to 1.99 Å and 1 Hf at 2.03 Å. One H lies between the sites, with 1 H at 0.74 Å, 3 O at 1.91 to 2.21 Å and 1 Hf at 2.09 Å. Those two atoms are 0.74 Å apart.", "relaxation_energy_eV": {"HSE06": 4.37, "DD-r²SCAN": 4.6, "HISS": 4.83, "r²SCAN": 4.15}, "phonon_energy_meV": {"HSE06": 91, "DD-r²SCAN": 92, "HISS": 97, "r²SCAN": 88}, "Huang_Rhys_factor": {"HSE06": 49.0, "DD-r²SCAN": 51.0, "HISS": 50.0, "r²SCAN": 48.0}}], "electron_capture": {"reaction": "H_i–H_i(+1) + e⁻ → H_i–H_i(0)", "centre": "attractive", "energy_released_eV": {"HSE06": 4.19, "DD-r²SCAN": 4.66, "HISS": 4.57, "r²SCAN": 3.87}, "barrier_on_the_curves_eV": {"HSE06": 0.02, "DD-r²SCAN": 0.0, "HISS": 0.03, "r²SCAN": 0.04}, "emitted_light_eV": {"DD-r²SCAN": 0.07}, "no_cross_section": "No usable electron–phonon coupling was obtained."}, "hole_capture": {"reaction": "H_i–H_i(0) + h⁺ → H_i–H_i(+1)", "centre": "neutral", "energy_released_eV": {"HSE06": 1.53, "DD-r²SCAN": 1.92, "HISS": 2.0, "r²SCAN": 0.71}, "barrier_rests_on_an_extended_curve_in": "HSE06, DD-r²SCAN and r²SCAN", "barrier_on_the_curves_eV": {"DD-r²SCAN": 0.03, "HISS": 0.05}, "absorbed_light_that_frees_the_carrier_eV": {"DD-r²SCAN": 6.51}, "doubts_on_the_cross_section": "The coupling along the line is very weak, as it is where symmetry forbids it, so other vibrations, or a band just past the edge, may carry the capture.", "direct_multiphonon_cross_section_at_300_K_cm²": {"HSE06": 8.6e-19, "DD-r²SCAN": 1.3e-17, "HISS": 9.3e-18, "r²SCAN": 1.1e-23}, "its_range_among_the_hybrids_in_decades": 1.2, "in_HSE06": {"coupling_eV_per_u½Å": 0.0006, "coupling_taken_at": "H_i–H_i(+1)", "Sommerfeld_factor_at_300_K": 1.0, "coefficient_at_300_K_cm³_per_s": 5.7e-12, "cross_section_cm²": {"150 K": 8e-19, "450 K": 1.2e-18}, "its_activation_energy_near_300_K_eV": 0.02}}, "agreement_between_methods": {"the_level_lies": {"in the gap's lower half": "HSE06, DD-r²SCAN, HISS and r²SCAN"}, "the_lower_barrier_on_the_curves_is": {"the electron's": "HSE06 and r²SCAN", "neither, within 0.05 eV or both too high": "DD-r²SCAN and HISS"}, "the_electron's_capture_is": {"not inverted": "HSE06, HISS and r²SCAN", "inverted": "DD-r²SCAN"}, "the_hole's_capture_is": {"not inverted": "HSE06, DD-r²SCAN, HISS and r²SCAN"}, "range_of_λ_among_the_hybrids_as_percent_of_its_mean": 10}, "atoms_in_HSE06": {"orbital_that_takes_the_carrier": "By Löwdin's projections at x = 0.43 and one k-point, which can make like atoms differ, it has 18% on O1 (mostly p), 18% on H2 (mostly s), 14% on H1 (mostly s), 14% on O2 (mostly p) and 12% on Hf1 (mostly d), and 1% on the half of the atoms that is furthest from the defect.", "bonds_and_near_distances_that_change_most_Å_from_+1_to_0": ["H1–H2 1.739 → 0.743", "O2–H2 1.044 → 1.912", "O1–H1 1.018 → 1.868", "Hf1–H2 2.496 → 2.088", "Hf3–H2 2.474 → 2.729", "Hf4–H2 2.514 → 2.648"], "columns": "atom | place at x = 0, in Å from the defect's middle | move to x = 1, in Å | moments at x = 0 and 1, in μB | Bader charges likewise", "nearest_atoms": ["H1 | -0.08 0.80 -0.33 | 0.35 -0.58 0.46 | 0.08 0.00 | 0.43 -0.04", "H2 | 0.08 -0.80 0.33 | 0.39 0.32 -0.11 | 0.10 0.00 | 0.42 0.03", "O1 | 0.21 1.67 -0.78 | 0.15 0.14 -0.08 | 0.09 0.00 | -1.31 -1.36", "O2 | -0.49 -1.57 0.74 | -0.22 -0.26 0.14 | 0.08 0.00 | -1.33 -1.36", "Hf1 | 1.53 0.04 -1.52 | -0.06 0.10 0.02 | 0.31 0.00 | 2.54 2.75", "O3 | -0.23 -1.00 -1.82 | -0.01 0.02 0.01 | 0.03 0.00 | -1.36 -1.36", "O4 | -0.19 0.89 1.87 | -0.02 0.04 0.06 | 0.02 0.00 | -1.37 -1.36", "O5 | 2.20 -1.40 -0.09 | -0.01 0.03 -0.01 | 0.03 0.00 | -1.41 -1.40", "Hf2 | 1.06 2.36 1.17 | -0.02 0.00 -0.05 | 0.02 0.00 | 2.77 2.77", "Hf3 | -1.93 -0.20 1.63 | 0.06 -0.07 -0.03 | 0.02 0.00 | 2.77 2.77", "O6 | -2.51 1.23 0.17 | 0.02 -0.03 -0.01 | 0.00 0.00 | -1.41 -1.41", "Hf4 | 1.15 -2.93 1.13 | -0.10 0.03 0.00 | 0.02 0.00 | 2.76 2.76", "Hf5 | -1.53 2.83 -1.06 | 0.12 -0.06 0.00 | 0.02 0.00 | 2.76 2.77", "Hf6 | -1.43 -2.47 -1.09 | 0.01 0.02 0.05 | 0.04 0.00 | 2.76 2.77"]}, "curves_in_HSE06": {"columns": "x | Q in u½Å | the cell's energy in eV above its own minimum, of H_i–H_i(+1) | of H_i–H_i(0). Brackets mark a point that the curve leaves out, as one charge's electrons are changing their state there or before it, and a dash one that wasn't obtained.", "points": ["-0.29 | -1.22 | 2.662 | (7.029)", "-0.24 | -0.97 | 1.445 | (5.813)", "-0.17 | -0.70 | 0.612 | (4.960)", "-0.14 | -0.59 | 0.401 | (4.732)", "0.00 | 0.00 | 0.000 | 4.088", "0.14 | 0.59 | 0.171 | 3.688", "0.29 | 1.18 | 0.485 | 3.119", "0.43 | 1.77 | 0.810 | 2.396", "0.57 | 2.36 | 1.085 | 1.616", "0.71 | 2.95 | 1.283 | 0.868", "0.86 | 3.54 | 1.437 | 0.265", "1.00 | 4.13 | (1.584) | 0.000", "1.11 | 4.58 | (1.816) | 0.224", "1.18 | 4.85 | (2.216) | 0.626", "1.25 | 5.17 | (3.009) | 1.423", "1.33 | 5.49 | (4.185) | 2.603"]}, "host_crystal": {"primitive_cell_Å": ["5.1136 0.0000 -0.0068", "0.0000 5.1816 0.0000", "-0.8647 0.0000 5.2237"], "supercell_matrix": [[-1, 2, -1], [1, 2, 1], [2, -1, -1]], "nearest_image_Å": 12.4, "means_over_directions_in_r²SCAN": {"optical_permittivity": 4.55, "static_permittivity": 17.6, "mean_longitudinal_optical_phonon_meV": 83}, "masses_of_one_band_and_valley_in_HSE06": {"electron": {"density_of_states": 1.6, "harmonic_mean": 1.3}, "hole": {"density_of_states": 3.1, "harmonic_mean": 2.7}}}, "notes_on_the_results": {"notes_with_values_in_HSE06_unless_they_name_another_method": ["This H_i–H_i(+1) lies 0.08 eV above the lowest that was found at that charge, and so is metastable. The level between the two charges' lowest states is at 1.62 eV from the valence band's edge.", "H_i–H_i(+1) is never the lowest charge (a negative U), by at least 1.85 eV: +2 and 0 are equal at 3.47 eV from the valence band's edge.", "In HSE06, DD-r²SCAN, HISS and r²SCAN an atom moves by over 0.6 Å, so one straight vibration describes the change only roughly."]}, "run_times": ["HSE06 relaxation and search for lower electronic states in our DFT code, 4 runs (146 atoms): 28 to 62 s each on one H200.", "HSE06 in our DFT code: both charges' relaxations, the points of both curves, and the searches for lower electronic states (146 atoms): 274 s on one H200.", "HSE06 relaxation of the perfect supercell, and band edges in the primitive cell, in our DFT code (144 atoms): 19 s on one H200.", "HSE06 electron–phonon couplings with the band edges in our DFT code (146 atoms): 107 s on one H200.", "DD-r²SCAN in our DFT code: both charges' relaxations, the points of both curves, and the searches for lower electronic states (146 atoms): 397 s on one H200.", "DD-r²SCAN relaxation of the perfect supercell, and band edges in the primitive cell, in our DFT code (144 atoms): 17 s on one H200.", "HISS in our DFT code: both charges' relaxations, the points of both curves, and the searches for lower electronic states (146 atoms): 356 s on one H200.", "HISS relaxation of the perfect supercell, and band edges in the primitive cell, in our DFT code (144 atoms): 49 s on one H200.", "r²SCAN in our DFT code: both charges' relaxations, the points of both curves, and the searches for lower electronic states (146 atoms): 2,521 s on 32 vCPUs (Intel Xeon).", "r²SCAN relaxation of the perfect supercell, and band edges in the primitive cell, in our DFT code (144 atoms): 20 s on 32 vCPUs (AMD EPYC)."]}